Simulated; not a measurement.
{"formula": "CsTl2VBr8", "space_group": "P2/m", "property": "refractive index and optical absorption", "method": {"name": "r²SCAN+rVV10 by independent particles, moved to HSE06's gap, without excitons, local fields, phonons or spin–orbit coupling", "program": "dft", "known_error": "Our tests don't cover a spectrum that fails its checks."}, "notes": ["HSE06 can hold up moments and open a false gap in a compound that is really a metal, as many with one d electron or a mixed valence are.", "The remaining notes are on the crystal's structure and ground state.", "Without a U, the gap in r²SCAN+rVV10 of a compound with moments on an open d shell can be several times too narrow.", "r²SCAN+rVV10 can choose the wrong magnetic order, or give one to a crystal that really has none."], "caution": "Some of these results are doubtful; see the notes after them.", "values": {"refractive_index_at_589_nm": null, "onset_of_direct_absorption_at_1_per_μm_eV": null}, "structure": {"cell": {"a": 6.328, "b": 9.536, "c": 7.103, "beta": 113.93}, "sites": [["Cs", "1a", 0, 0, 0], ["Tl", "2k", 0, 0.25, 0.5], ["V", "1b", 0, 0.5, 0], ["Br", "2m", 0.3106, 0, 0.6729], ["Br", "2n", 0.2341, 0.5, 0.7872], ["Br", "4o", 0.2595, 0.3173, 0.229]], "relaxed_in": "r²SCAN+rVV10", "starting_structure": "a calculated one from the Alexandria database"}, "ground_state": {"method": "r²SCAN+rVV10", "program": "dft", "energy_above_hull_meV_per_atom": 91, "magnetic_order": "antiferromagnetic", "kind_of_order_is_decided_in_this_method": false}, "notes_on_the_results": {"notes": ["The unshifted direct gap is under 0.15 eV. The dipoles grow as one over that gap, and a shift doesn't shrink them, so the absorption near the edge can be far too high. So none of the figures in these notes is given as a value.", "Optical spectrum by independent particles, in the DFT code with r²SCAN+rVV10, without excitons, local fields, phonons or spin–orbit coupling. Every transition is moved up by 0.12 eV, which makes the least direct gap 0.20 eV, as in HSE06. That is also its band gap.", "The transition across r²SCAN+rVV10's least direct gap is weak: its Kane energy 2|p|²/m is 0.20 eV, as a mean over polarisations. No transition at that point up to 3.0 eV higher has a mean Kane energy of 1 eV.", "Averaged over polarisations, absorption reaches 1 per μm (10⁴ cm⁻¹) at 0.21 eV, which is 0.01 eV above the band gap of 0.20 eV, and 10 per μm at 0.41 eV. At 589 nm (2.10 eV) it is 16 per μm.", "Some polarisation reaches 1 per μm at 0.20 eV, and at 0.35 eV all of them do, a spread of 0.15 eV. The first polarisation lies along b and the last nearly perpendicular to the bc plane, 90° apart.", "Up to 7 eV, the mean ε₂, smoothed by 0.1 eV, has peaks of 17 at 0.5 eV, 3.1 at 2.5 eV, 2.0 at 3.7 eV and 4.8 at 6.3 eV.", "With the ions held, the mean permittivity is 17.40 in the static limit, for a long-wave index of 4.17 and a birefringence of 2.315. At 589 nm the mean refractive index is 2.06 (1.79 at 19° from c, 2.12 at 43° from a and 2.24 along b), with a birefringence of 0.450. That photon's energy lies above the direct gap, so the index there is the real part of a complex one, and can change fast with the wavelength. The mean index doesn't rise from 656 nm to 486, where it is 2.22 and 2.09, so it has no Abbe number.", "Sunlight (AM1.5G) offers 69.0 mA/cm² above the band gap of 0.20 eV, of which a film 500 nm thick on a mirror, with no reflection at its front, absorbs 68.9. With only the radiative loss of a perfect absorber with that gap, the film's efficiency would be 1.5%.", "The shift exceeds the gap that it corrects, so the strength of the absorption near the edge is uncertain. In a magnet one shift for all transitions is crude, and those within an ion's own shell, which colour many such crystals, are missing. With Tl, spin–orbit coupling could lower the edge by anything from almost nothing to about 1.2 eV, and no value from this spectrum is corrected for that. If p, d or f levels of Tl form a band edge, spin–orbit coupling mixes them, which can brighten a weak or forbidden transition, though not one that parity forbids, and can shrink the spread between polarisations."]}, "run_times": {"this_property": ["HSE06 single point with band energies, 4 runs (24 atoms, 12 k-points, spin-polarised): from 80 s (bands at 11 k-points) to 1.9 min (bands at 5 k-points) on 32 vCPUs (Intel Xeon), summing to 6.3 min.", "PBEsol+U single point, 6 runs (24 atoms, 6 k-points, spin-polarised): 23 to 29 s each on 4 vCPUs (Intel Xeon), summing to 2.5 min.", "PBEsol+U search for the lowest filling of the orbitals (24 atoms, 6 k-points, spin-polarised, light settings): 4.3 min on 4 vCPUs (Intel Xeon).", "r²SCAN+rVV10 single point with independent-particle optics (24 atoms, 112 k-points, 249 bands, k·p interpolation between the k-points, spin-polarised): 7.6 min on 16 vCPUs (Intel Xeon).", "r²SCAN+rVV10 single point with independent-particle optics (24 atoms, 112 k-points, 1 k-point for the optics, 42 empty bands, spin-polarised): 2.2 min on 16 vCPUs (Intel Xeon).", "Together these used 6.5 vCPU-hours."]}}